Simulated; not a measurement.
{"series": "XPS lines: Interstitial H at the interface, for monoclinic HfO₂ between electrodes, by the electrode", "what_changes": "the electrode. The atom with the hole differs too, as each member says", "about": "These values are gathered from the members' own records, and the series may have further members that aren't given here. A pair of members is compared in the methods that have both. The methods disagree on it if two put it in opposite orders, each by more than any stated margin, and it's otherwise too close to tell if one is within that margin. Signs are counted likewise. A percentage is null where the mean size is within the margin. Agreement between methods doesn't show that they're right.", "quantities": [{"quantity": "the change that the defect makes in an atom's Hf 4f binding energy, in eV", "methods_and_checks": ["XPS binding energies by ΔSCF in VASP 6.6.1, with plane waves to 420 eV and PAW potentials, in the meta-GGA r²SCAN, the meta-GGA LAK and the GGA PBEsol, each self-consistent. A binding energy is the total energy with one core electron taken from one atom, less the ground state's, with the atoms held. The valence electrons relax about the hole. The hole is spherical and has no spin, and the other core electrons are frozen, so there are no multiplets, spin–orbit splittings, satellites or widths. The structures were relaxed beforehand in our DFT code's r²SCAN. The runs have the one k-point (¼, ¼, 0), 0.2 eV of Gaussian smearing and no spin. The electron goes to the Fermi level, so the cell stays neutral. The hole's periodic images are removed by this study's own model of a Gaussian charge between grounded plates, with the oxide's calculated optical permittivity. The metal's electrons screen the hole, partly on its own atom, whose gain is counted in the bands within about 1 eV of the Fermi level. Holes are made only in the metal and within about 5.5 Å of it, since in so small a cell a further one and its images can pull the oxide's conduction band down to the Fermi level. The defect has the lowest form that a search found near its site, from starts that were built by rule or proposed by learned potentials. It's named as it was built, and its bonds show what it became. Only a few of the added and near atoms have a hole. Most near ones were picked for a bond to an added atom or for the largest change of their potential in our DFT code, so they aren't typical. The Fermi level sets its charge. Its own images are removed by that model too, with the static permittivity and a charge that is fitted to the far atoms' levels. Each binding energy is calculated as a difference from the same line in a gas. A shift uses no measured value. Against measurements, this study's HSE06 values (r²SCAN's at metals) were off on average by 0.32 eV (28.4%) in 55 shifts of atoms at interfaces or defects (with the right sign in 50 of the 51 of 0.3 eV or more), 0.33 eV (12.1%) in 16 shifts between layers (with the right sign in 16 of the 16 of 0.3 eV or more) and 0.42 eV (42% of a typical shift of 1 eV) in 38 lines counted from another element's or from a metal's Fermi level. Our marks are 25% with nine right signs in ten for each of the first two groups, and 0.5 eV for the third. By those, the first misses. Without GeO₂'s values, whose miss led us to change Ge's PAW file, the first group was 0.29 eV (26.6%) off, and the first misses. 49 more measured values have no calculated one. A measured peak's assignment to a bonding is itself often inferred, and some were measured on another shell, as Ga's and Ge's 3d. As a test of the frozen core, HSE06's shifts between gas molecules were set against all-electron ΔSCF in PySCF: Hf 4f was, on average over 3 shifts, 0.29 eV (21%) too large. Each value is one atom's, in one small model, and atoms of one bonding differ by a few tenths of an eV in a glass. The core is frozen but for the hole."], "members": [{"member": "Mo(110) with 5.6 more O per nm², on the oxide's (010) face: interstitial H, 1.6 Å into the monoclinic HfO₂(010) from the electrode's outer plane at interface 1: Hf84, bonded to the added H, with bonds to six O and one H", "note": "In r²SCAN, LAK and PBEsol the hole on Hf84 in the clean stack takes much of an electron from the metal, so its line is a well-screened state's, up to about 1 eV under the poorly screened one.", "LAK": -0.23, "PBEsol": -0.22}, {"member": "TaN(001), on the oxide's (001) face: interstitial H, 1.8 Å into the monoclinic HfO₂(001) from the electrode's outer plane at interface 1: Hf144, bonded to the added H, with bonds to four O, one H and one N", "note": "In r²SCAN, LAK and PBEsol the hole on Hf144 with the defect takes much of an electron from the metal, so its line is a well-screened state's, up to about 1 eV under the poorly screened one. In r²SCAN, LAK and PBEsol the hole on Hf144 in the clean stack takes much of an electron from the metal, so its line is a well-screened state's, up to about 1 eV under the poorly screened one.", "r²SCAN": 0.5, "LAK": 0.5}, {"member": "TaN(001), on the oxide's (001) face: interstitial H, 1.8 Å into the monoclinic HfO₂(001) from the electrode's outer plane at interface 1: Hf150, bonded to the added H, with bonds to five O and one H", "note": "In r²SCAN, LAK and PBEsol the hole on Hf150 with the defect takes much of an electron from the metal, so its line is a well-screened state's, up to about 1 eV under the poorly screened one. In r²SCAN, LAK and PBEsol the hole on Hf150 in the clean stack takes much of an electron from the metal, so its line is a well-screened state's, up to about 1 eV under the poorly screened one.", "r²SCAN": 0.2}, {"member": "TiN(001) with 3.7 more O per nm², on the oxide's (010) face: interstitial H, 2.2 Å into the monoclinic HfO₂(010) from the electrode's outer plane at interface 1: Hf129, 2.6 Å from the defect's centre, with bonds to six O", "note": "In LAK the hole on Hf129 with the defect takes much of an electron from the metal, so its line is a well-screened state's, up to about 1 eV under the poorly screened one.", "r²SCAN": 0.35, "LAK": 0.35, "PBEsol": 0.33}, {"member": "TiN(001) with 7.5 more O per nm², on the oxide's (010) face: interstitial H, 2.1 Å into the monoclinic HfO₂(010) from the electrode's outer plane at interface 1: Hf130, 3.1 Å from the defect's centre, with bonds to seven O", "r²SCAN": 0.35, "LAK": 0.34, "PBEsol": 0.33}, {"member": "TiN(001), on the oxide's (010) face: interstitial H, 1.7 Å into the monoclinic HfO₂(010) from the electrode's outer plane at interface 1: Hf131, bonded to the added H, with bonds to five O, one H and one N", "note": "With the defect, Hf131 lies 2.6 Å from its own site in the clean stack; O143 lies 1.6 Å from its own site in the clean stack; 13 bonds beyond the defect's own atoms have formed or broken, so the changes include a rearrangement of the stack. In r²SCAN, LAK and PBEsol the hole on Hf131 with the defect takes much of an electron from the metal, so its line is a well-screened state's, up to about 1 eV under the poorly screened one. In r²SCAN, LAK and PBEsol the hole on Hf131 in the clean stack takes much of an electron from the metal, so its line is a well-screened state's, up to about 1 eV under the poorly screened one.", "r²SCAN": 0.63, "LAK": 0.62, "PBEsol": 0.6}, {"member": "Ti₃AlC(001), on the oxide's (001) face: interstitial H, 1.8 Å into the monoclinic HfO₂(001) from the electrode's outer plane at interface 1: Hf114, bonded to the added H, with bonds to six O and one H", "note": "In r²SCAN, LAK and PBEsol the hole on Hf114 with the defect takes much of an electron from the metal, so its line is a well-screened state's, up to about 1 eV under the poorly screened one. In r²SCAN, LAK and PBEsol the hole on Hf114 in the clean stack takes much of an electron from the metal, so its line is a well-screened state's, up to about 1 eV under the poorly screened one.", "r²SCAN": -0.01, "LAK": -0.02, "PBEsol": -0.01}, {"member": "W(110) with 5.6 more O per nm², on the oxide's (010) face: interstitial H, 1.3 Å outside the electrode's outer plane at interface 1: Hf84, bonded to the added H, with bonds to six O and one H", "note": "In r²SCAN, LAK and PBEsol the hole on Hf84 with the defect takes much of an electron from the metal, so its line is a well-screened state's, up to about 1 eV under the poorly screened one. In r²SCAN, LAK and PBEsol the hole on Hf84 in the clean stack takes much of an electron from the metal, so its line is a well-screened state's, up to about 1 eV under the poorly screened one.", "r²SCAN": 0.19, "LAK": 0.21, "PBEsol": 0.18}]}, {"quantity": "the change that the defect makes in an atom's O 1s binding energy, in eV", "methods_and_checks": ["XPS binding energies by ΔSCF in VASP 6.6.1, with plane waves to 420 eV and PAW potentials, in the meta-GGA r²SCAN, the meta-GGA LAK and the GGA PBEsol, each self-consistent. A binding energy is the total energy with one core electron taken from one atom, less the ground state's, with the atoms held. The valence electrons relax about the hole. The hole is spherical and has no spin, and the other core electrons are frozen, so there are no multiplets, spin–orbit splittings, satellites or widths. The structures were relaxed beforehand in our DFT code's r²SCAN. The runs have the one k-point (¼, ¼, 0), 0.2 eV of Gaussian smearing and no spin. The electron goes to the Fermi level, so the cell stays neutral. The hole's periodic images are removed by this study's own model of a Gaussian charge between grounded plates, with the oxide's calculated optical permittivity. The metal's electrons screen the hole, partly on its own atom, whose gain is counted in the bands within about 1 eV of the Fermi level. Holes are made only in the metal and within about 5.5 Å of it, since in so small a cell a further one and its images can pull the oxide's conduction band down to the Fermi level. The defect has the lowest form that a search found near its site, from starts that were built by rule or proposed by learned potentials. It's named as it was built, and its bonds show what it became. Only a few of the added and near atoms have a hole. Most near ones were picked for a bond to an added atom or for the largest change of their potential in our DFT code, so they aren't typical. The Fermi level sets its charge. Its own images are removed by that model too, with the static permittivity and a charge that is fitted to the far atoms' levels. Each binding energy is calculated as a difference from the same line in a gas, and put on an absolute scale by the measured O 1s at 539.9 eV in H₂O (as given in Huang, J. Chem. Theory Comput., 20, 7990, 2024). A shift uses no measured value. Against measurements, this study's HSE06 values (r²SCAN's at metals) were off on average by 0.32 eV (28.4%) in 55 shifts of atoms at interfaces or defects (with the right sign in 50 of the 51 of 0.3 eV or more), 0.33 eV (12.1%) in 16 shifts between layers (with the right sign in 16 of the 16 of 0.3 eV or more) and 0.42 eV (42% of a typical shift of 1 eV) in 38 lines counted from another element's or from a metal's Fermi level. Our marks are 25% with nine right signs in ten for each of the first two groups, and 0.5 eV for the third. By those, the first misses. Without GeO₂'s values, whose miss led us to change Ge's PAW file, the first group was 0.29 eV (26.6%) off, and the first misses. 49 more measured values have no calculated one. A measured peak's assignment to a bonding is itself often inferred, and some were measured on another shell, as Ga's and Ge's 3d. Of the shifts in the first two groups, O's 12 were 0.50 eV (32.1%) off. As a test of the frozen core, HSE06's shifts between gas molecules were set against all-electron ΔSCF in PySCF: O 1s was, on average over 15 shifts, 0.02 eV (1%) off. Each value is one atom's, in one small model, and atoms of one bonding differ by a few tenths of an eV in a glass. The core is frozen but for the hole."], "members": [{"member": "Mo(110) with 5.6 more O per nm², on the oxide's (010) face: interstitial H, 1.6 Å into the monoclinic HfO₂(010) from the electrode's outer plane at interface 1: O92, 2.6 Å from the defect's centre, with bonds to three Hf", "r²SCAN": -0.15, "LAK": -0.18, "PBEsol": -0.11}, {"member": "TiN(001) with 3.7 more O per nm², on the oxide's (010) face: interstitial H, 2.2 Å into the monoclinic HfO₂(010) from the electrode's outer plane at interface 1: O291, bonded to the added H, with bonds to one H, one Hf and one Ti", "r²SCAN": 2.03, "LAK": 2.15, "PBEsol": 1.85}, {"member": "TiN(001) with 7.5 more O per nm², on the oxide's (010) face: interstitial H, 2.1 Å into the monoclinic HfO₂(010) from the electrode's outer plane at interface 1: O293, bonded to the added H, with bonds to two Hf, one H and one Ti", "r²SCAN": 1.6, "LAK": 1.7, "PBEsol": 1.46}, {"member": "TiN(001), on the oxide's (010) face: interstitial H, 1.7 Å into the monoclinic HfO₂(010) from the electrode's outer plane at interface 1: O143, 2.1 Å from the defect's centre, with bonds to four Hf", "note": "With the defect, Hf131 lies 2.6 Å from its own site in the clean stack; O143 lies 1.6 Å from its own site in the clean stack; 13 bonds beyond the defect's own atoms have formed or broken, so the changes include a rearrangement of the stack.", "r²SCAN": -0.93, "LAK": -0.96, "PBEsol": -0.82}, {"member": "TiN(111), on the oxide's (001) face: interstitial H, 0.9 Å outside the electrode's outer plane at interface 1: O167, 2.4 Å from the defect's centre, with bonds to three Hf", "r²SCAN": -0.01, "LAK": 0.01, "PBEsol": -0.02}, {"member": "Ti₃AlC(001), on the oxide's (001) face: interstitial H, 1.8 Å into the monoclinic HfO₂(001) from the electrode's outer plane at interface 1: O99, 2.4 Å from the defect's centre, with bonds to two Hf, one Al and one Ti", "r²SCAN": 0.31, "LAK": 0.29, "PBEsol": 0.32}, {"member": "W(110) with 5.6 more O per nm², on the oxide's (010) face: interstitial H, 1.3 Å outside the electrode's outer plane at interface 1: O78, 2.4 Å from the defect's centre, with bonds to two Hf and two W", "r²SCAN": 0.26, "LAK": 0.27, "PBEsol": 0.28}], "agreement": {"margin": 0.1, "all methods": {"on_each_member's_sign": {"agree": 6, "disagree": 0, "too_close_to_tell": 1}, "on_each_pair's_order": {"agree": 19, "disagree": 0, "too_close_to_tell": 2}}, "LAK against r²SCAN": {"on_each_member's_sign": {"agree": 6, "disagree": 0, "too_close_to_tell": 1}, "on_each_pair's_order": {"agree": 20, "disagree": 0, "too_close_to_tell": 1}, "mean_difference": 0.0243, "mean_absolute_difference_as_percent_of_the_mean_size": 6.2, "mean_absolute_difference_in_changes_between_members_as_percent_of_their_mean_size": 5.9}, "PBEsol against r²SCAN": {"on_each_member's_sign": {"agree": 6, "disagree": 0, "too_close_to_tell": 1}, "on_each_pair's_order": {"agree": 19, "disagree": 0, "too_close_to_tell": 2}, "mean_difference": -0.0214, "mean_absolute_difference_as_percent_of_the_mean_size": 9.6, "mean_absolute_difference_in_changes_between_members_as_percent_of_their_mean_size": 9.9}}}, {"quantity": "the change that the defect makes in an atom's Ti 2p binding energy, in eV", "methods_and_checks": ["XPS binding energies by ΔSCF in VASP 6.6.1, with plane waves to 420 eV and PAW potentials, in the meta-GGA r²SCAN, the meta-GGA LAK and the GGA PBEsol, each self-consistent. A binding energy is the total energy with one core electron taken from one atom, less the ground state's, with the atoms held. The valence electrons relax about the hole. The hole is spherical and has no spin, and the other core electrons are frozen, so there are no multiplets, spin–orbit splittings, satellites or widths. The structures were relaxed beforehand in our DFT code's r²SCAN. The runs have the one k-point (¼, ¼, 0), 0.2 eV of Gaussian smearing and no spin. The electron goes to the Fermi level, so the cell stays neutral. The hole's periodic images are removed by this study's own model of a Gaussian charge between grounded plates, with the oxide's calculated optical permittivity. The metal's electrons screen the hole, partly on its own atom, whose gain is counted in the bands within about 1 eV of the Fermi level. Holes are made only in the metal and within about 5.5 Å of it, since in so small a cell a further one and its images can pull the oxide's conduction band down to the Fermi level. The defect has the lowest form that a search found near its site, from starts that were built by rule or proposed by learned potentials. It's named as it was built, and its bonds show what it became. Only a few of the added and near atoms have a hole. Most near ones were picked for a bond to an added atom or for the largest change of their potential in our DFT code, so they aren't typical. The Fermi level sets its charge. Its own images are removed by that model too, with the static permittivity and a charge that is fitted to the far atoms' levels. Each binding energy is calculated as a difference from the same line in a gas, and put on an absolute scale by the measured Ti 2p₃/₂ at 465.4 eV in TiCl₄ (as given in Kahk, Faraday Discuss., 236, 364, 2022). A shift uses no measured value. Against measurements, this study's HSE06 values (r²SCAN's at metals) were off on average by 0.32 eV (28.4%) in 55 shifts of atoms at interfaces or defects (with the right sign in 50 of the 51 of 0.3 eV or more), 0.33 eV (12.1%) in 16 shifts between layers (with the right sign in 16 of the 16 of 0.3 eV or more) and 0.42 eV (42% of a typical shift of 1 eV) in 38 lines counted from another element's or from a metal's Fermi level. Our marks are 25% with nine right signs in ten for each of the first two groups, and 0.5 eV for the third. By those, the first misses. Without GeO₂'s values, whose miss led us to change Ge's PAW file, the first group was 0.29 eV (26.6%) off, and the first misses. 49 more measured values have no calculated one. A measured peak's assignment to a bonding is itself often inferred, and some were measured on another shell, as Ga's and Ge's 3d. As a test of the frozen core, HSE06's shifts between gas molecules were set against all-electron ΔSCF in PySCF: Ti 2p was, in one shift, 0.29 eV (7%) too large. Each value is one atom's, in one small model, and atoms of one bonding differ by a few tenths of an eV in a glass. The core is frozen but for the hole."], "members": [{"member": "TiN(001), on the oxide's (010) face: interstitial H, 1.7 Å into the monoclinic HfO₂(010) from the electrode's outer plane at interface 1: Ti103, bonded to the added H, with bonds to five N and one H", "note": "With the defect, Hf131 lies 2.6 Å from its own site in the clean stack; O143 lies 1.6 Å from its own site in the clean stack; 13 bonds beyond the defect's own atoms have formed or broken, so the changes include a rearrangement of the stack.", "r²SCAN": -0.15, "LAK": -0.15, "PBEsol": -0.16}, {"member": "TiN(111), on the oxide's (001) face: interstitial H, 0.9 Å outside the electrode's outer plane at interface 1: Ti135, bonded to the added H, with bonds to three N, one H and one O", "r²SCAN": 0.02, "LAK": 0.0, "PBEsol": 0.05}, {"member": "Ti₃AlC(001), on the oxide's (001) face: interstitial H, 1.8 Å into the monoclinic HfO₂(001) from the electrode's outer plane at interface 1: Ti86, bonded to the added H, with bonds to three Al, one C, one H and one O", "r²SCAN": 0.03, "LAK": 0.02, "PBEsol": 0.04}], "agreement": {"margin": 0.1, "all methods": {"on_each_member's_sign": {"agree": 1, "disagree": 0, "too_close_to_tell": 2}, "on_each_pair's_order": {"agree": 2, "disagree": 0, "too_close_to_tell": 1}}, "LAK against r²SCAN": {"on_each_member's_sign": {"agree": 1, "disagree": 0, "too_close_to_tell": 2}, "on_each_pair's_order": {"agree": 2, "disagree": 0, "too_close_to_tell": 1}, "mean_difference": -0.01, "mean_absolute_difference_as_percent_of_the_mean_size": null, "mean_absolute_difference_in_changes_between_members_as_percent_of_their_mean_size": 11.1}, "PBEsol against r²SCAN": {"on_each_member's_sign": {"agree": 1, "disagree": 0, "too_close_to_tell": 2}, "on_each_pair's_order": {"agree": 2, "disagree": 0, "too_close_to_tell": 1}, "mean_difference": 0.01, "mean_absolute_difference_as_percent_of_the_mean_size": null, "mean_absolute_difference_in_changes_between_members_as_percent_of_their_mean_size": 22.2}}}]}